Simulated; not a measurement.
{"material": "amorphous SiO₂/largely crystalline HfO₂ with an oxide layer of 75% Mg and 25% V", "family": "dipole layers between amorphous silica and largely crystalline hafnia", "design": {"dopant": "V", "codopant": "Mg", "share": 75}, "added_cations_1e14_per_cm2": {"Mg": 5.44, "V": 1.81}, "method": "Learned potentials made this structure. NEP89 quenched the two films, and PET-MAD relaxed them, and then, with every mass set to 25 u, melted the middle of the stack at 5000 K, held it at 3200 K for 4.5 ps, cooled it to 1400 K in 9 ps and then to 100 K, and relaxed it. r²SCAN at 500 eV (PAW, Γ point, dipole correction) then relaxed it for up to 12 steps, towards 0.12 eV/Å. Atoms tagged 0 stayed where the potentials put them, and those tagged 2 moved as one body. The undoped stacks' and crystalline oxides' values were calculated beforehand in the DFT code, with the same PAW files. A threshold shift is the vacuum step of a blank, which is the same stack with a layer of HfO₂, less this stack's.", "check_against_measurements": "This method missed its check: for six elements, differences between mean shifts were 0.32 V off, where 0.25 was allowed and predicting no change gives 0.44. That supports a large change's direction, and not its size. The other quantities are unchecked. No measured shift was compared for V.", "limits": "There is no silicon channel, gate metal or fixed charge, and the layer was put at the interface by hand. The potentials have no explicit long-range electrostatics. PET-MAD's energies favour large dipoles more than r²SCAN's do, so it probably exaggerates differences between layers. The slab's free faces can set its gap. The melt's height is fixed by an assumed volume for each oxide, which the added thickness mostly repeats.", "note": "This is one small glass. Its step scatters from glass to glass by 0.6 to 1.2 V, depending on the layer, so only the mean of many is a prediction. A state's shares are as the DFT code divides it among the atoms, and another division would give other shares.", "zero_of_the_shifts": "The blank only adds HfO₂ to HfO₂, which should shift nothing, yet its vacuum step lies 0.26 ± 0.05 V from that of the stack with no layer, for an unknown cause. So the zero of these shifts is unsure by about that much, and those from the blank were mostly more negative than the measured ones.", "threshold_shift_of_all_cells_V": {"mean": -0.298, "standard_error": 0.081, "cells": 127, "mean_from_the_stack_with_no_layer": -0.029}, "r2SCAN": {"vacuum_step_hafnia_less_silica_eV": -0.927, "slab_gap_eV": 2.646, "highest_filled_state_shares": {"Si": 0.01, "O": 0.95, "Hf": 0.03, "V": 0.01, "Mg": 0.01}, "lowest_empty_state_shares": {"Si": 0.01, "O": 0.27, "Hf": 0.03, "V": 0.69, "Mg": 0.0}, "threshold_shift_V": -0.99, "largest_force_left_eV_per_angstrom": 0.095, "dopants": {"Mg": {"effective_coordination_number": 4.02, "oxygen_bond_angstrom": 2.011, "share_of_its_oxygens_on_Si": 0.58, "share_of_its_oxygens_on_Hf": 0.47}, "V": {"effective_coordination_number": 4.1, "oxygen_bond_angstrom": 1.744, "share_of_its_oxygens_on_Si": 0.22, "share_of_its_oxygens_on_Hf": 0.56}}, "Si_O_Si_bridges": 42, "oxygens_on_one_Si": 12, "O_O_bonds": 0}, "structure_from_the_learned_potentials": {"cell_angstrom": [10.5, 10.5, 28.0], "elements": "Si Si O O Si O Si O O O O O Si O O O Si O O O O Si O O Si O O O O O Si O O O O O O Si O O Si O O O Si O O O O O O Si O Si O O O Si O Si Si O Si Si Si Si Si O Si O Si O O O O Hf O Hf O O Hf O O Hf Hf Hf O Hf Hf O Hf O O O O O O O O Hf Hf O O O Hf Hf O Hf O O O O O Hf O O Hf Hf O O O Hf O O O O O Hf O O O Hf Hf O O O O Hf Hf Hf O O O O O V O O O Mg Mg O O O O Mg O V O Mg O Mg Mg", "tags": "1110110010101001010011110011100110001110111001110010000001111010000001102221222211111211211112222121222122122211211222111121112111222122112121211111111111111111111", "positions_angstrom": [[9.629, 8.779, 10.827], [10.004, 4.458, 11.271], [9.621, 7.55, 9.754], [8.092, 8.083, 7.509], [0.156, 2.732, 8.849], [8.589, 9.813, 10.13], [3.524, 4.917, 7.534], [3.116, 3.634, 6.59], [4.698, 0.305, 10.446], [4.098, 6.416, 5.043], [2.034, 8.535, 12.737], [0.769, 2.7, 5.614], [4.127, 1.251, 11.652], [2.774, 8.664, 6.013], [2.64, 6.227, 7.176], [7.536, 1.628, 9.552], [5.498, 5.743, 5.675], [0.198, 4.037, 9.828], [1.29, 6.825, 5.087], [4.812, 10.078, 5.607], [2.728, 9.108, 10.246], [4.716, 3.442, 9.723], [0.363, 5.572, 12.054], [5.138, 8.437, 9.669], [6.309, 0.128, 5.801], [5.06, 5.32, 7.181], [4.27, 7.216, 11.92], [6.619, 2.491, 18.186], [3.586, 4.434, 9.086], [6.863, 2.955, 7.244], [2.055, 2.389, 6.57], [5.091, 2.2, 8.765], [2.359, 6.228, 13.635], [10.346, 6.828, 7.428], [1.585, 2.335, 8.128], [8.13, 5.674, 8.522], [2.653, 0.59, 11.987], [8.736, 0.92, 10.41], [9.043, 5.572, 16.947], [6.619, 6.899, 5.619], [1.966, 9.666, 11.549], [10.098, 1.506, 9.739], [6.666, 6.65, 10.752], [3.594, 10.123, 8.042], [2.75, 7.057, 5.782], [8.464, 4.982, 11.02], [6.114, 4.28, 9.907], [0.438, 9.714, 11.076], [6.418, 1.572, 5.042], [9.166, 7.465, 5.187], [8.517, 1.021, 11.994], [3.431, 10.082, 6.435], [10.021, 4.987, 5.676], [7.791, 7.989, 5.902], [2.642, 0.963, 6.072], [6.151, 4.342, 5.068], [6.517, 0.387, 7.386], [3.301, 7.476, 13.252], [9.366, 8.09, 12.26], [4.052, 9.642, 9.51], [2.392, 2.184, 15.032], [9.66, 3.036, 7.597], [7.316, 5.348, 9.94], [9.029, 7.041, 8.348], [10.364, 6.546, 5.817], [6.956, 3.012, 5.611], [6.589, 1.735, 8.271], [8.534, 3.008, 5.215], [9.867, 3.431, 6.022], [9.951, 3.202, 12.241], [5.552, 7.842, 11.132], [7.341, 9.453, 5.348], [5.967, 7.397, 22.952], [8.359, 9.146, 20.945], [3.159, 0.396, 22.9], [9.515, 2.228, 13.95], [5.638, 2.147, 21.141], [9.776, 0.393, 21.43], [5.966, 0.397, 22.952], [3.11, 9.148, 20.943], [2.638, 5.654, 18.712], [2.023, 9.027, 16.803], [9.761, 3.639, 15.293], [8.486, 1.944, 18.788], [0.122, 3.928, 17.089], [7.11, 9.146, 22.53], [7.156, 7.698, 18.793], [2.731, 2.227, 18.84], [4.525, 7.397, 21.426], [1.387, 2.742, 13.894], [2.952, 9.127, 18.695], [2.376, 0.582, 15.33], [6.525, 5.376, 18.098], [5.638, 5.646, 21.14], [3.109, 2.148, 20.943], [0.717, 0.394, 22.956], [3.109, 5.65, 20.943], [3.88, 2.631, 14.538], [8.407, 3.898, 22.904], [8.312, 5.835, 18.853], [1.862, 5.644, 22.53], [5.966, 3.898, 22.954], [0.387, 9.145, 21.142], [5.457, 0.674, 15.647], [7.112, 5.646, 22.531], [1.862, 2.144, 22.53], [1.559, 3.827, 18.896], [7.111, 2.146, 22.531], [0.717, 3.895, 22.958], [3.157, 3.897, 22.899], [5.992, 3.414, 15.645], [4.68, 9.188, 17.312], [8.359, 2.148, 20.946], [5.257, 3.936, 17.519], [5.221, 1.15, 12.833], [3.159, 7.397, 22.902], [9.774, 7.394, 21.431], [4.526, 3.898, 21.426], [4.104, 8.187, 14.405], [9.242, 3.942, 19.065], [9.922, 1.916, 17.439], [0.652, 0.263, 16.637], [0.387, 5.645, 21.144], [7.986, 5.959, 14.051], [4.36, 7.443, 19.254], [1.238, 5.636, 17.171], [0.386, 2.145, 21.145], [5.579, 7.263, 17.636], [4.169, 3.942, 19.281], [9.623, 7.322, 19.286], [0.718, 7.394, 22.955], [1.863, 9.143, 22.529], [9.774, 3.894, 21.431], [1.825, 7.488, 18.905], [8.408, 7.397, 22.905], [8.408, 0.395, 22.903], [9.566, 0.354, 19.442], [5.527, 0.66, 17.737], [4.526, 0.398, 21.427], [8.674, 9.128, 18.79], [5.637, 9.148, 21.14], [4.328, 0.374, 19.321], [8.359, 5.649, 20.945], [9.953, 9.231, 17.273], [6.47, 8.714, 12.145], [5.676, 2.063, 14.667], [7.219, 7.482, 16.14], [7.374, 0.094, 18.204], [10.177, 0.666, 14.932], [3.553, 9.539, 15.59], [7.751, 7.088, 12.481], [4.076, 2.802, 11.093], [10.024, 7.338, 15.134], [1.755, 2.717, 16.489], [1.826, 0.462, 18.498], [0.665, 7.559, 17.113], [4.146, 5.712, 17.246], [8.53, 6.572, 15.509], [7.345, 1.808, 14.133], [6.908, 0.136, 12.668], [4.148, 2.174, 17.413], [1.609, 4.508, 13.173], [0.42, 7.206, 13.247]]}, "structure_after_r2SCAN": {"cell_angstrom": [10.5, 10.5, 28.0], "elements": "Si Si O O Si O Si O O O O O Si O O O Si O O O O Si O O Si O O O O O Si O O O O O O Si O O Si O O O Si O O O O O O Si O Si O O O Si O Si Si O Si Si Si Si Si O Si O Si O O O O Hf O Hf O O Hf O O Hf Hf Hf O Hf Hf O Hf O O O O O O O O Hf Hf O O O Hf Hf O Hf O O O O O Hf O O Hf Hf O O O Hf O O O O O Hf O O O Hf Hf O O O O Hf Hf Hf O O O O O V O O O Mg Mg O O O O Mg O V O Mg O Mg Mg", "tags": "1110110010101001010011110011100110001110111001110010000001111010000001102221222211111211211112222121222122122211211222111121112111222122112121211111111111111111111", "positions_angstrom": [[9.639, 8.754, 10.81], [9.988, 4.406, 11.226], [9.64, 7.518, 9.75], [8.092, 8.083, 7.509], [0.158, 2.719, 8.835], [8.624, 9.774, 10.057], [3.524, 4.917, 7.534], [3.116, 3.634, 6.59], [4.702, 0.262, 10.385], [4.098, 6.416, 5.043], [2.081, 8.431, 12.674], [0.769, 2.7, 5.614], [4.134, 1.199, 11.59], [2.774, 8.664, 6.013], [2.64, 6.227, 7.176], [7.539, 1.611, 9.549], [5.498, 5.743, 5.675], [0.205, 4.029, 9.79], [1.29, 6.825, 5.087], [4.812, 10.078, 5.607], [2.75, 9.029, 10.206], [4.702, 3.422, 9.708], [0.354, 5.479, 12.045], [5.168, 8.402, 9.589], [6.309, 0.128, 5.801], [5.06, 5.32, 7.181], [4.299, 7.139, 11.801], [6.574, 2.325, 17.98], [3.583, 4.433, 9.084], [6.863, 2.955, 7.244], [2.055, 2.389, 6.57], [5.083, 2.19, 8.742], [2.427, 6.099, 13.518], [10.346, 6.828, 7.428], [1.585, 2.335, 8.128], [8.13, 5.674, 8.522], [2.688, 0.502, 11.955], [8.756, 0.877, 10.361], [9.027, 5.415, 16.769], [6.619, 6.899, 5.619], [1.995, 9.586, 11.512], [10.111, 1.467, 9.69], [6.687, 6.622, 10.679], [3.594, 10.123, 8.042], [2.75, 7.057, 5.782], [8.459, 4.955, 10.986], [6.106, 4.243, 9.909], [0.465, 9.664, 11.058], [6.418, 1.572, 5.042], [9.166, 7.465, 5.187], [8.566, 0.908, 11.95], [3.431, 10.082, 6.435], [10.021, 4.987, 5.676], [7.791, 7.989, 5.902], [2.642, 0.963, 6.072], [6.151, 4.342, 5.068], [6.517, 0.387, 7.386], [3.354, 7.351, 13.149], [9.371, 8.051, 12.231], [4.065, 9.589, 9.475], [2.354, 2.018, 14.849], [9.66, 3.036, 7.597], [7.314, 5.304, 9.909], [9.029, 7.041, 8.348], [10.364, 6.546, 5.817], [6.956, 3.012, 5.611], [6.589, 1.735, 8.271], [8.534, 3.008, 5.215], [9.867, 3.431, 6.022], [9.884, 3.103, 12.108], [5.579, 7.799, 11.05], [7.341, 9.453, 5.348], [5.902, 7.22, 22.726], [8.295, 8.969, 20.719], [3.095, 0.219, 22.673], [9.514, 2.082, 13.801], [5.573, 1.97, 20.915], [9.712, 0.216, 21.204], [5.902, 0.22, 22.726], [3.045, 8.97, 20.716], [2.615, 5.49, 18.494], [1.984, 8.853, 16.599], [9.723, 3.501, 15.132], [8.444, 1.767, 18.566], [0.086, 3.772, 16.916], [7.046, 8.969, 22.303], [7.083, 7.525, 18.593], [2.688, 2.062, 18.611], [4.46, 7.219, 21.199], [1.328, 2.583, 13.729], [2.903, 8.962, 18.481], [2.318, 0.418, 15.143], [6.489, 5.214, 17.848], [5.573, 5.469, 20.914], [3.044, 1.97, 20.717], [0.653, 0.216, 22.729], [3.044, 5.472, 20.717], [3.829, 2.449, 14.316], [8.343, 3.72, 22.678], [8.248, 5.668, 18.648], [1.798, 5.466, 22.304], [5.902, 3.72, 22.728], [0.323, 8.968, 20.916], [5.404, 0.519, 15.463], [7.047, 5.468, 22.304], [1.798, 1.967, 22.304], [1.523, 3.666, 18.704], [7.047, 1.968, 22.304], [0.652, 3.717, 22.732], [3.093, 3.719, 22.672], [5.926, 3.32, 15.417], [4.637, 9.025, 17.121], [8.294, 1.97, 20.72], [5.222, 3.767, 17.307], [5.285, 1.082, 12.711], [3.094, 7.22, 22.675], [9.71, 7.217, 21.204], [4.461, 3.72, 21.2], [4.18, 8.056, 14.289], [9.192, 3.768, 18.852], [9.904, 1.75, 17.242], [0.596, 0.084, 16.443], [0.322, 5.467, 20.917], [7.969, 5.797, 13.897], [4.304, 7.244, 19.025], [1.224, 5.467, 16.957], [0.322, 1.968, 20.919], [5.524, 7.091, 17.416], [4.122, 3.774, 19.058], [9.564, 7.151, 19.056], [0.654, 7.217, 22.729], [1.799, 8.966, 22.303], [9.71, 3.717, 21.205], [1.782, 7.321, 18.702], [8.343, 7.22, 22.679], [8.344, 0.218, 22.677], [9.503, 0.167, 19.216], [5.489, 0.494, 17.536], [4.462, 0.221, 21.201], [8.604, 8.956, 18.56], [5.573, 8.97, 20.913], [4.272, 0.209, 19.103], [8.294, 5.471, 20.719], [9.902, 9.053, 17.06], [6.487, 8.662, 12.073], [5.654, 1.921, 14.5], [7.247, 7.35, 15.959], [7.348, -0.064, 17.935], [10.131, 0.483, 14.749], [3.525, 9.41, 15.42], [7.765, 7.02, 12.409], [4.05, 2.754, 11.058], [10.038, 7.172, 14.985], [1.74, 2.567, 16.308], [1.778, 0.292, 18.297], [0.626, 7.389, 16.94], [4.107, 5.539, 17.017], [8.533, 6.414, 15.341], [7.343, 1.638, 14.052], [6.962, 0.034, 12.641], [4.113, 2.006, 17.196], [1.62, 4.394, 13.127], [0.458, 7.122, 13.163]]}, "run_times": ["melt and quench of 2 cells with the learned potential PET-MAD, 64 runs (163 atoms): 3,228 to 6,364 s each on 4 vCPUs (AMD EPYC, Intel Xeon).", "r²SCAN relaxation, 128 runs (163 atoms): 107 to 753 s each on 16 vCPUs (AMD EPYC, Intel Xeon).", "HSE06 single point, 4 runs (163 atoms): 547 to 902 s each on 16 vCPUs (AMD EPYC, Intel Xeon)."]}